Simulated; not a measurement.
{"formula": "ZnCo3O7", "space_group": "R-3", "property": "a calculation that gave no result", "of": {"calculation": "magnetocrystalline anisotropy", "settings": {"functional": "r2SCAN", "self-consistent": false}}, "method": {"name": "magnetocrystalline anisotropy, for the crystal as relaxed in r²SCAN+U (U = 2.3 eV on Co)", "program": "dft"}, "notes": ["The remaining notes are on the crystal's structure and ground state.", "In our tests on oxides, the gap in r²SCAN with a U missed measured ones by 0.5 eV on average, and was about as often too wide as too narrow.", "r²SCAN+U can choose the wrong magnetic order, or give one to a crystal that really has none."], "caution": "The crystal's structure or ground state is in some doubt; see the notes after the results.", "structure": {"cell": {"a": 7.416, "c": 14.065}, "sites": [["Zn", "6c", 0, 0, 0.1285], ["Co", "18f", 0.0469, 0.242, 0.664], ["O", "6c", 0, 0, 0.2673], ["O", "18f", 0.0493, 0.2398, 0.4009], ["O", "18f", 0.0554, 0.2615, 0.9288]], "relaxed_in": "r²SCAN+U (U = 2.3 eV on Co)", "starting_structure": "a guess, made by putting other elements into another crystal's structure, and relaxing or resizing it with learned potentials"}, "ground_state": {"method": "r²SCAN+U", "program": "dft", "energy_above_hull_meV_per_atom": 168, "magnetic_order": "antiferromagnetic"}, "notes_on_the_results": {"notes": ["The anisotropy is not settled, since the spins' response to spin–orbit coupling comes out unstable. An unstable response may be the method's fault, or the calculated collinear order may be no minimum.", "The remaining notes are on the crystal's structure and ground state.", "In its magnetic order, a distortion strains the crystal by up to 0.3% and shifts atoms by up to 0.02 Å, which is averaged out in the structure that is given."]}, "run_times": {"this_calculation": ["r²SCAN single point with force-theorem magnetic anisotropy, stopped by an error, 3 runs (22 atoms, 45 k-points, spin-polarised): 1.9 to 2.7 min each on 16 vCPUs (AMD EPYC), summing to 6.7 min."]}}